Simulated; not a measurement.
{"series": "AlH2I*, on the clean faces of conductors", "what_changes": "the face", "about": "These values are gathered from the members' own records, and the series may have further members that aren't given here. A pair of members is compared in the methods that have both. The methods disagree on it if two put it in opposite orders, each by more than any stated margin, and it's otherwise too close to tell if one is within that margin. Signs are counted likewise. A percentage is null where the mean size is within the margin. Agreement between methods doesn't show that they're right.", "quantities": [{"quantity": "the energy of AlH2I(g) → AlH2I*, in eV", "methods_and_checks": ["Plane-wave PAW DFT. rev-vdW-DF2 made the structures and vibrations, from starts that learned potentials proposed, and r²SCAN+rVV10, optB88-vdW and RPBE are single points on those structures. optB88-vdW is close kin to rev-vdW-DF2, so their agreement shows little, and RPBE has no dispersion, so it binds large fragments too weakly. A star marks what is adsorbed. Each fragment is alone in its cell on a clean face, where a film that grows is crowded and rough. Energies are electronic, with no zero-point energy unless they say so. Against 9 binding energies of H, O and small molecules on Ru, Rh and Ir, derived from measurements, the mean absolute error was 0.33 eV (29% of the mean size) in rev-vdW-DF2, 0.49 (43%) in r²SCAN+rVV10, 0.33 (29%) in optB88-vdW and 0.29 (25%) in RPBE. In rev-vdW-DF2, all of them were too strong. RPBE's error is mostly that of NH₃ and two alkanes, which it binds too weakly or not at all. In rev-vdW-DF2, 7 differences between them of over 0.2 eV (0.61 on average) were 25% off, and 100% had the right sign. So rev-vdW-DF2 missed our pass mark (0.2 eV and 25%, with differences under 50% off and 85% right in sign). Trends between faces are barely tested. No measured case had a halogen, a precursor or a large ligand, or was on Mo or a compound. In all 26 whole reactions that were checked against tabulated enthalpies (of metal halides, carbonyls and RuO₄), all four methods put the way from the gaseous precursor to the film too far uphill, by a mean 1.6 to 1.9 eV a molecule (47% to 57% of the mean size). Their spread doesn't show this error, and how it's shared among the steps is unknown."], "members": [{"member": "Al₃Sc(111)", "note": "In DFT 2 of its 5 starts didn't stay whole, and the lowest of those became AlH2* + I*, so this minimum may be a high and short-lived one, whose energy is no guide to how strongly the face binds it.", "rev-vdW-DF2": -1.91, "r²SCAN+rVV10": -2.06, "optB88-vdW": -1.87, "RPBE": -1.18}, {"member": "Al₃Ta(110)", "rev-vdW-DF2": -2.28, "r²SCAN+rVV10": -2.53, "optB88-vdW": -2.22, "RPBE": -1.72}, {"member": "Al₃Ti(110)", "rev-vdW-DF2": -2.06, "r²SCAN+rVV10": -2.28, "optB88-vdW": -1.99, "RPBE": -1.49}, {"member": "CoAl(110)", "note": "In DFT 1 of its 2 starts didn't stay whole, and the lowest of those became AlHI* + H*, so this minimum may be a high and short-lived one, whose energy is no guide to how strongly the face binds it.", "rev-vdW-DF2": -3.62, "r²SCAN+rVV10": -4.14, "optB88-vdW": -3.43, "RPBE": -2.99}, {"member": "Cu(111)", "rev-vdW-DF2": -1.97, "r²SCAN+rVV10": -2.47, "optB88-vdW": -1.88, "RPBE": -1.03}, {"member": "D0₂₃-ZrAl₃(110)", "rev-vdW-DF2": -2.32, "r²SCAN+rVV10": -2.55, "optB88-vdW": -2.26, "RPBE": -1.77}, {"member": "IrAl(110)", "rev-vdW-DF2": -3.69, "r²SCAN+rVV10": -4.28, "optB88-vdW": -3.48, "RPBE": -3.12}, {"member": "Mo(110)", "note": "It is 0.57 eV higher in rev-vdW-DF2 in the lowest pose found with no bond past the usual limit.", "rev-vdW-DF2": -3.75, "r²SCAN+rVV10": -4.12, "optB88-vdW": -3.62, "RPBE": -2.83}, {"member": "NiAl(100)", "rev-vdW-DF2": -2.85, "r²SCAN+rVV10": -3.17, "optB88-vdW": -2.81, "RPBE": -2.1}, {"member": "NiAl(110)", "rev-vdW-DF2": -2.09, "r²SCAN+rVV10": -2.48, "optB88-vdW": -2.0, "RPBE": -1.47}, {"member": "Ni₂Al₃(10-11)", "rev-vdW-DF2": -2.51, "r²SCAN+rVV10": -2.67, "optB88-vdW": -2.55, "RPBE": -1.93}, {"member": "RhAl(110)", "note": "It is 0.38 eV higher in rev-vdW-DF2 in the lowest pose found with no bond past the usual limit. In DFT 1 of its 6 starts didn't stay whole, and the lowest of those became Al* + 2 H* + I*, so this minimum may be a high and short-lived one, whose energy is no guide to how strongly the face binds it.", "rev-vdW-DF2": -3.22, "r²SCAN+rVV10": -3.69, "optB88-vdW": -3.03, "RPBE": -2.61}, {"member": "RuAl(100)", "rev-vdW-DF2": -2.61, "r²SCAN+rVV10": -2.87, "optB88-vdW": -2.59, "RPBE": -2.03}, {"member": "γ-TiAl(110)", "note": "It is 0.13 eV higher in rev-vdW-DF2 in the lowest pose found with no bond past the usual limit.", "rev-vdW-DF2": -2.26, "r²SCAN+rVV10": -2.5, "optB88-vdW": -2.19, "RPBE": -1.65}, {"member": "η₂-CuAl(001)", "rev-vdW-DF2": -2.21, "r²SCAN+rVV10": -2.46, "optB88-vdW": -2.24, "RPBE": -1.69}, {"member": "θ-CuAl₂(001)", "rev-vdW-DF2": -1.93, "r²SCAN+rVV10": -2.13, "optB88-vdW": -1.89, "RPBE": -1.32}, {"member": "θ-CuAl₂(101)", "rev-vdW-DF2": -1.61, "r²SCAN+rVV10": -1.82, "optB88-vdW": -1.59, "RPBE": -1.09}], "agreement": {"margin": 0.05, "all methods but RPBE": {"on_each_member's_sign": {"agree": 17, "disagree": 0}, "on_each_pair's_order": {"agree": 115, "disagree": 2, "too_close_to_tell": 19}}, "all methods": {"on_each_member's_sign": {"agree": 17, "disagree": 0}, "on_each_pair's_order": {"agree": 114, "disagree": 6, "too_close_to_tell": 16}}, "r²SCAN+rVV10 against rev-vdW-DF2": {"on_each_member's_sign": {"agree": 17, "disagree": 0}, "on_each_pair's_order": {"agree": 120, "disagree": 2, "too_close_to_tell": 14}, "mean_difference": -0.314, "mean_absolute_difference_as_percent_of_the_mean_size": 12.4, "mean_absolute_difference_in_changes_between_members_as_percent_of_their_mean_size": 20.3}, "optB88-vdW against rev-vdW-DF2": {"on_each_member's_sign": {"agree": 17, "disagree": 0}, "on_each_pair's_order": {"agree": 125, "disagree": 0, "too_close_to_tell": 11}, "mean_difference": 0.0735, "mean_absolute_difference_as_percent_of_the_mean_size": 3.2, "mean_absolute_difference_in_changes_between_members_as_percent_of_their_mean_size": 10.8}, "RPBE against rev-vdW-DF2": {"on_each_member's_sign": {"agree": 17, "disagree": 0}, "on_each_pair's_order": {"agree": 125, "disagree": 4, "too_close_to_tell": 7}, "mean_difference": 0.639, "mean_absolute_difference_as_percent_of_the_mean_size": 25.3, "mean_absolute_difference_in_changes_between_members_as_percent_of_their_mean_size": 16.9}}}]}